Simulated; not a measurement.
{"formula": "Sc8P3Se4", "space_group": "C2/m", "property": "electric field gradients and quadrupole couplings", "method": {"name": "r²SCAN", "program": "dft", "known_error": "In our tests on 74 crystals, 83 quadrupole couplings of various elements lay typically 10% from the measured ones, and within 25% four times in five, though small ones can be far off."}, "notes": ["The gradients are for atoms at rest. Vzz is the tensor's principal value of largest size. A coupling is the size of eQVzz/h, for the isotope's tabulated quadrupole moment Q (Stone, IAEA, INDC(NDS)-0833, 2021). A site's number counts its element's sites in the structure's order."], "caution": "Some of these results are doubtful; see the notes after them.", "structure": {"cell": {"a": 10.675, "b": 10.697, "c": 7.55, "beta": 134.88}, "sites": [["Sc", "4g", 0, 0.2406, 0], ["Sc", "4h", 0, 0.2478, 0.5], ["Sc", "4i", 0.2389, 0, 0.4868], ["Sc", "4i", 0.2398, 0, 0.9974], ["P", "2a", 0, 0, 0], ["P", "4f", 0.25, 0.25, 0.5], ["Se", "2b", 0, 0.5, 0], ["Se", "2d", 0, 0.5, 0.5], ["Se", "4e", 0.25, 0.25, 0]], "relaxed_in": "r²SCAN", "starting_structure": "a calculated one from the Alexandria database"}, "values": {"sites": {"Sc1": {"Vzz_1e21_V_per_m2": 1.54, "asymmetry": 0.88, "Vzz_axis": "along a (towards a neighbouring Se)", "isotope": "45Sc", "quadrupole_coupling_size_MHz": 8.18, "highest_NQR_line_MHz": 1.61}, "Sc2": {"Vzz_1e21_V_per_m2": -2.44, "asymmetry": 0.38, "Vzz_axis": "along a (towards a neighbouring P)", "isotope": "45Sc", "quadrupole_coupling_size_MHz": 13.0, "highest_NQR_line_MHz": 2.75}, "Sc3": {"Vzz_1e21_V_per_m2": 2.45, "asymmetry": 0.61, "Vzz_axis": "towards a neighbouring Se", "isotope": "45Sc", "quadrupole_coupling_size_MHz": 13.0, "highest_NQR_line_MHz": 2.69}, "Sc4": {"Vzz_1e21_V_per_m2": -1.42, "asymmetry": 0.53, "Vzz_axis": "along its bonds to P and Se", "isotope": "45Sc", "quadrupole_coupling_size_MHz": 7.57, "highest_NQR_line_MHz": 1.57}, "P1": {"Vzz_1e21_V_per_m2": 0.53, "asymmetry": 0.36}, "P2": {"Vzz_1e21_V_per_m2": -0.47, "asymmetry": 0.98}, "Se1": {"Vzz_1e21_V_per_m2": 1.88, "asymmetry": 0.85}, "Se2": {"Vzz_1e21_V_per_m2": -0.66, "asymmetry": 0.73}, "Se3": {"Vzz_1e21_V_per_m2": 1.76, "asymmetry": 0.2}}}, "ground_state": {"method": "r²SCAN", "program": "dft", "energy_above_hull_meV_per_atom": 64, "magnetic_order": "none"}, "notes_on_the_results": {"notes": ["At P1, P2, Se1, Se2 and Se3, a coarser mesh of k-points may change the gradient by up to a quarter, or by 0.04 × 10²¹ V/m² where it is small.", "Where the asymmetry is near 1, Vzz's sign and axis say little."]}, "run_times": {"this_property": ["r²SCAN single point with electric field gradients, 2 runs (15 atoms): 13 s (300 k-points) and 27 s (576 k-points) on 16 vCPUs (AMD EPYC)."]}}